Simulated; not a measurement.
{"formula": "TiSbTe4", "space_group": "C2/m", "property": "Mössbauer parameters", "of": {"nucleus": "121Sb"}, "method": {"name": "r²SCAN+rVV10", "program": "dft", "known_error": "In our tests its isomer shifts missed 16 measured ones by 0.5 mm/s on average, and its quadrupole couplings missed 83 measured ones of various elements, three of them Sb's, by 10% in the median."}, "notes": ["The parameters are for atoms at rest. Velocities are for the γ ray of 37.13 keV. The coupling is eQVzz, for the ground level's tabulated quadrupole moment Q of −543 mb (Stone, IAEA, INDC(NDS)-0833, 2021).", "The isomer shift is against InSb, from the density at the nucleus by a straight line that is fitted to the measured shifts of 16 sites. In our tests that line put InSb itself at +0.47 mm/s, and not at zero. How well it ranks similar crystals hasn't been tested.", "Spin–orbit coupling is left out, which can move the gradients at and beside Sb and Te. In our tests it moved some heavy elements' by next to nothing, and Bi's in Bi₂Se₃ by over half."], "values": {"sites": {"Sb": {"isomer_shift_mm_per_s": -4.19, "quadrupole_coupling_mm_per_s": -2.28, "Vzz_1e21_V_per_m2": 5.2, "asymmetry": 0.78, "Vzz_axis": "at 52° to its shortest bond (to Te)"}}}, "structure": {"cell": {"a": 14.406, "b": 3.9, "c": 7.326, "beta": 118.63}, "sites": [["Ti", "2a", 0, 0, 0], ["Sb", "2d", 0, 0.5, 0.5], ["Te", "4i", 0.1356, 0, 0.8283], ["Te", "4i", 0.3713, 0, 0.7221]], "relaxed_in": "r²SCAN+rVV10", "starting_structure": "a calculated one from the Alexandria database"}, "ground_state": {"method": "r²SCAN+rVV10", "program": "dft", "energy_above_hull_meV_per_atom": 50, "magnetic_order": "none"}, "notes_on_the_results": {"notes": ["By Löwdin's projections, Sb's valence shell holds 1.82 s and 2.79 p electrons, of which the p orbital along the axis of Vzz holds 0.90 electrons, and the two across it 0.95 each on average. These counts move charge from anions to cations, so they compare only between sites with like neighbours, and to about 0.03 electron. In our tests an imbalance of under 0.2 electron followed the gradient poorly. In a few test crystals an s electron was worth about −19 mm/s of shift, and a p electron +1."]}, "run_times": {"this_property": ["r²SCAN+rVV10 single point with electric field gradients, 2 runs (6 atoms): 15 s (1,080 k-points) and 27 s (2,304 k-points) on 16 vCPUs (AMD EPYC).", "r²SCAN+rVV10 single point (6 atoms, 512 k-points): 14 s on 16 vCPUs (AMD EPYC).", "Together these used 15 vCPU-minutes."]}}